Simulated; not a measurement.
{"formula": "K2MgZn3F12", "space_group": "R-3m", "property": "band gap", "method": {"name": "HSE06, without phonons or spin–orbit coupling", "program": "dft", "known_error": "In our tests HSE06 and r²SCAN disagreed on which magnets are half-metals, as on Co₂MnSi and Co₂FeSi, and we have no test of one spin's gap against measurement."}, "notes": ["HSE06 exaggerates a metal's splitting of the spins, and can make a half-metal of one that really has no such gap, or no moments.", "The calculation keeps the crystal's symmetry, so it could miss a gap that needs orbitals or charges to order, or atoms to pair.", "The remaining notes are on the crystal's structure and ground state.", "Without a U, r²SCAN can turn an insulating oxide or halide with moments into a metal.", "r²SCAN can give a metal moments that are too large, or that the real one lacks, and can choose the wrong order."], "caution": "The crystal's structure or ground state is in some doubt; see the notes after the results.", "structure": {"cell": {"a": 7.302, "c": 17.326}, "sites": [["K", "6c", 0, 0, 0.3418], ["Mg", "3a", 0, 0, 0], ["Zn", "9d", 0.5, 0, 0.5], ["F", "18h", 0.1271, 0.8729, 0.192], ["F", "18h", 0.1326, 0.8674, 0.9408]], "relaxed_in": "r²SCAN", "starting_structure": "a calculated one from the Alexandria database"}, "values": {"band_gap_eV": 0.0, "gap_of_one_spin_eV": 7.95, "sizes_of_the_largest_moments_within_atomic_spheres_μB": {"Zn": 0.2, "F": 0.15}}, "ground_state": {"method": "r²SCAN", "program": "dft", "energy_above_hull_meV_per_atom": 47, "band_gap_eV": 0.0, "magnetic_order": "ferromagnetic"}, "notes_on_the_results": {"notes": ["It is a half-metal in HSE06: the majority spin has a gap of 7.95 eV, with the Fermi level about 1.0 eV above the gap's lower edge.", "In r²SCAN it is a half-metal too.", "The remaining notes are on the crystal's structure and ground state.", "The crystal's relaxation moved far from the starting structure.", "The ground state's Fermi level lies about 0.5 eV below a gap of about 5.6 eV, with 2 holes between them for every 18 atoms."]}, "run_times": {"this_property": ["HSE06 single point with band energies (18 atoms, 4×4×4 k-mesh, bands at 4 k-points, spin-polarised): 2.0 min on 16 vCPUs (Intel Xeon)."]}}